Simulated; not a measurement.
{"formula": "CsRbMgI4", "space_group": "P2_1/m", "property": "Bader charges", "method": {"name": "r²SCAN+rVV10, with Bader's analysis of the density", "program": "our DFT code", "known_error": "In our tests on over 100 crystals, our DFT code's and VASP's mean charges of an element differed by 0.01 e in the median, and by about 0.3 e at most, in perchlorates, where our DFT code's match a calculation with all the electrons."}, "notes": ["A Bader charge is not an oxidation state: in a salt it's usually smaller, and in an alloy it also counts how the atoms share the space.", "Our own script averages the atoms' charges, and gives any maximum of the density on a bond between two like atoms of a non-metal or metalloid to those atoms.", "The values leave out spin–orbit coupling.", "The remaining notes are on the crystal's structure and ground state.", "The gap of a halide in r²SCAN+rVV10 is typically 25 to 35% too narrow, by our tests.", "With spin–orbit coupling a gap in r²SCAN+rVV10 is usually too narrow, so it needn't be nearer the real one than the gap without."], "values": {"mean_charges_e": {"Cs": 0.84, "Rb": 0.84, "Mg": 1.64, "I": -0.83}, "mean_basin_volumes_Å3": {"Cs": 41.9, "Rb": 30.7, "Mg": 6.9, "I": 59.2}}, "structure": {"cell": {"a": 7.637, "b": 8.218, "c": 10.835, "beta": 110.68}, "sites": [["Cs", "2e", 0.2045, 0.25, 0.4149], ["Rb", "2e", 0.3046, 0.25, 0.9635], ["Mg", "2e", 0.6961, 0.25, 0.7902], ["I", "2e", 0.8795, 0.25, 0.0561], ["I", "2e", 0.9161, 0.25, 0.6428], ["I", "4f", 0.5377, 0.0097, 0.2691]], "relaxed_in": "r²SCAN+rVV10", "starting_structure": "a calculated one from the Alexandria database"}, "ground_state": {"method": "r²SCAN+rVV10", "program": "our DFT code", "energy_above_hull_meV_per_atom": 11, "magnetic_order": "none"}, "run_times": {"this_property": ["Our DFT code, r²SCAN+rVV10 single point with Bader charges (14 atoms, 72 k-points): 32 s on 16 vCPUs (Intel Xeon)."]}}